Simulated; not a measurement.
{"formula": "CrIrAl5", "space_group": "P4/mmm", "property": "Bader charges", "method": {"name": "r²SCAN, with Bader's analysis of the density", "program": "our DFT code", "known_error": "In our tests on over 100 crystals, our DFT code's and VASP's mean charges of an element differed by 0.01 e in the median, and by about 0.3 e at most, in perchlorates, where our DFT code's match a calculation with all the electrons."}, "notes": ["Sites are numbered by element in the order of the structure's list, and are given only where an element's atoms differ by 0.05 e or more.", "A Bader charge is not an oxidation state: in a salt it's usually smaller, and in an alloy it also counts how the atoms share the space.", "Our own script averages the atoms' charges, and gives any maximum of the density on a bond between two like atoms of a non-metal or metalloid to those atoms.", "Electrons between the atoms, as in an electride, count as an atom's unless the density has a maximum there.", "The values leave out spin–orbit coupling.", "The remaining notes are on the crystal's structure and ground state.", "r²SCAN puts the magnetic metals Cr, Fe and Co too low in energy beside many of their compounds, so one that has been made can seem unstable, most of all where that element is among its competing phases.", "r²SCAN can give a metal moments that are too large, or that the real one lacks, and can choose the wrong order."], "caution": "The crystal's structure or ground state is in some doubt; see the notes after the results.", "structure": {"cell": {"a": 4.192, "c": 6.339}, "sites": [["Cr", "1a", 0, 0, 0], ["Ir", "1b", 0, 0, 0.5], ["Al", "1c", 0.5, 0.5, 0], ["Al", "4i", 0, 0.5, 0.2846]], "relaxed_in": "r²SCAN", "starting_structure": "a calculated one from the Alexandria database"}, "values": {"mean_charges_e": {"Cr": 0.23, "Ir": -4.88, "Al": 0.93}, "charges_of_unlike_sites_e": {"Al1": -0.82, "Al2": 1.37}, "mean_basin_volumes_Å3": {"Cr": 14.4, "Ir": 38.2, "Al": 11.8}}, "ground_state": {"method": "r²SCAN", "program": "our DFT code", "energy_above_hull_meV_per_atom": 81, "magnetic_order": "ferromagnetic", "kind_of_order_is_decided_in_this_method": false}, "notes_on_the_results": {"notes": ["The remaining notes are on the crystal's structure and ground state.", "The magnetic order is undecided, since the lowest states are too close to rank with confidence."]}, "run_times": {"this_property": ["Our DFT code, r²SCAN single point with Bader charges (7 atoms, 784 k-points, spin-polarised): 46 s on 4 vCPUs (Intel Xeon)."]}}